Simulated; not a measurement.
{"fragment": "Ir(Me-amd)", "formula": "IrC4H9N2", "abbreviations": {"Me-amd": "N,N'-dimethylacetamidinate, C4H9N2"}, "face": "Ir(111)", "about": "Part of a network of reactions for the thermal atomic layer deposition of Ir on itself. The slab was cut from the crystal at rev-vdW-DF2's lattice (a = 3.859 Å), and is 11.1 Å thick, with its lowest 67% of atoms held. In rev-vdW-DF2's tests of this slab with Cl, CO and an adatom, a finer k-mesh than the energies' moved an energy of adsorption by up to 0.02 eV (1.0%), a wider cell (where the site was the same) by 0.05 eV (2.3%), and more held layers by 0.06 eV (2.9%), where the percentages are of those energies' mean size.", "method": "Plane-wave PAW DFT. rev-vdW-DF2 made the structures and vibrations, from starts that learned potentials proposed, and r²SCAN+rVV10, optB88-vdW and RPBE are single points on those structures. optB88-vdW is close kin to rev-vdW-DF2, so their agreement shows little, and RPBE has no dispersion, so it binds large fragments too weakly. A star marks what is adsorbed. Each fragment is alone in its cell on a clean face, where a film that grows is crowded and rough. Energies are electronic, with no zero-point energy unless they say so. The slab is Ir96, with its lowest 64 atoms held, in a cell of 1.03 nm² by 30 Å, with a dipole correction. Its k-mesh is 2×2 shifted for structures and 3×3 shifted for energies, which are extrapolated from a Gaussian smearing of 0.2 eV. Each energy had a search for lower electronic states. rev-vdW-DF2's also tested for a magnet, and the other methods have spin only where it found one. Free molecules and solids were relaxed in rev-vdW-DF2 too, in cells and meshes of their own, and each method has one cutoff for them and the slab. Atoms count as bonded within 1.22 times the sum of their covalent radii plus 0.1 Å, and hollows of different stacking aren't told apart. Wavenumbers are with the slab held still, so by the reduced mass the stretch of a bond to one of its atoms is too low, by up to about half where that atom is much the lighter.", "search": "The learned potential PET-MAD relaxed 112 starts, which were made by docking it at random sites. It then tried 96 changes to the lowest. Another learned potential relaxed 144 more starts. DFT relaxed 5 of the proposed structures.", "known_errors": ["Against 9 binding energies of H, O and small molecules on Ru, Rh and Ir, derived from measurements, the mean absolute error was 0.33 eV (29% of the mean size) in rev-vdW-DF2, 0.49 (43%) in r²SCAN+rVV10, 0.33 (29%) in optB88-vdW and 0.29 (25%) in RPBE. In rev-vdW-DF2, all of them were too strong. RPBE's error is mostly that of NH₃ and two alkanes, which it binds too weakly or not at all. In rev-vdW-DF2, 7 differences between them of over 0.2 eV (0.61 on average) were 25% off, and 100% had the right sign. So rev-vdW-DF2 missed our pass mark (0.2 eV and 25%, with differences under 50% off and 85% right in sign). Trends between faces are barely tested. No measured case had a halogen, a precursor or a large ligand, or was on Mo or a compound.", "In all 26 whole reactions that were checked against tabulated enthalpies (of metal halides, carbonyls and RuO₄), all four methods put the way from the gaseous precursor to the film too far uphill, by a mean 1.6 to 1.9 eV a molecule (47% to 57% of the mean size). Their spread doesn't show this error, and how it's shared among the steps is unknown.", "A random 75 early fragments were searched again, about three times as hard and from another seed. In rev-vdW-DF2 that found a state over 0.1 eV lower (3% of a mean formation energy) in 6 of them, by at most 0.8 eV. The larger ones among them had had about 50 to 65 starts on PET-MAD, where later ones have 112."], "formation_energy_eV": {"reaction": "Ir(solid) + 4 CH4(g) + 2 NH3(g) → Ir(Me-amd)* + 6.5 H2(g)", "rev-vdW-DF2": 4.24, "r²SCAN+rVV10": 4.67, "optB88-vdW": 4.04, "RPBE": 5.8, "range": "1.76 eV, 38% of their mean size (0.63 eV without RPBE)", "signs": "agree"}, "in_rev-vdW-DF2": {"bonded": "Ir to 3 Ir", "bonds_to_the_slab_Å": {"Ir1–Ir(s)": [2.43, 2.55, 2.55]}, "own_bonds_Å": {"Ir1–N6": 2.05, "C2–N6": 1.45, "Ir1–C7": 2.45, "N6–C7": 1.34, "C7–C8": 1.49, "Ir1–N12": 2.05, "C7–N12": 1.34, "N12–C13": 1.45}, "bader_charge_e": 0.28, "bader_charges_e": {"Ir1": 0.42, "C2": 0.35, "N6": -1.05, "C7": 0.96, "C8": 0.02, "N12": -1.04, "C13": 0.35}, "work_function_eV": {"clean": 5.75, "with_it": 4.04}, "d_band_centre_of_the_bonded_atoms_when_clean_eV": -2.13, "largest_move_of_a_slab_atom_Å": 0.12, "wavenumbers_cm-1": "34 41 63 73 87 88 128 135 141 148 204 231 234 277 329 399 534 552 561 778 907 1001 1035 1066 1082 1117 1135 1189 1345 1355 1388 1403 1405 1419 1431 1433 1438 1460 1484 2893 2895 2939 2963 2965 3013 3024 3024 3053", "poses_and_their_eV_above_it_on_the_structures_mesh": [["Ir to 3 Ir", 0.0], ["Ir to 3 Ir", 0.02], ["Ir to 3 Ir", 0.11]], "structure_Å": "Ir1 0.00 0.00 1.94; C2 0.33 2.62 3.71; H3 -0.45 3.18 3.17; H4 1.30 2.87 3.26; H5 0.33 2.93 4.77; N6 0.13 1.19 3.61; C7 -0.93 0.54 4.15; C8 -1.96 1.15 5.03; H9 -2.44 0.39 5.66; H10 -1.53 1.93 5.66; H11 -2.74 1.61 4.40; N12 -0.97 -0.69 3.61; C13 -2.12 -1.57 3.71; H14 -2.99 -1.17 3.17; H15 -2.39 -1.73 4.77; H16 -1.86 -2.54 3.27; Ir(s) -1.52 -0.78 0.04; Ir(s) 1.35 -0.78 0.08; Ir(s) -0.09 1.70 0.04"}, "run_times": ["a search for a fragment's poses with the learned potential PET-MAD (112 atoms): 1,028 s on 16 vCPUs (AMD EPYC).", "relaxations with a learned potential, and not DFT (112 atoms): 16 s on one shared H100.", "rev-vdW-DF2 relaxation of a slab, 6 runs (96 to 112 atoms): 58 to 739 s each on 16 vCPUs (AMD EPYC).", "rev-vdW-DF2 single point on a slab, with a search for lower electronic states, 3 runs (96 to 112 atoms): 37 to 1,726 s each on 16 vCPUs (AMD EPYC, Intel Xeon).", "r²SCAN+rVV10 single point on a slab, with a search for lower electronic states, 2 runs (96 to 112 atoms): 276 to 305 s each on 16 vCPUs (AMD EPYC).", "optB88-vdW single point on a slab, with a search for lower electronic states, 2 runs (96 to 112 atoms): 70 to 190 s each on 16 vCPUs (AMD EPYC, Intel Xeon).", "RPBE single point on a slab, with a search for lower electronic states, 2 runs (96 to 112 atoms): 52 to 158 s each on 16 vCPUs (AMD EPYC, Intel Xeon).", "rev-vdW-DF2 force constants of an adsorbate by finite differences in the DFT code, 3 runs (112 atoms): 759 to 1,063 s each on 16 vCPUs (AMD EPYC)."]}